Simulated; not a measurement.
{"material": "Pnma GeSe(001) on Pm-3m CsBr(110)", "family": "junctions of semiconductors and insulators", "design": {"substrate": "CsBr", "film": "GeSe", "fit": 1}, "method": "One abrupt interface between two stoichiometric slabs in vacuum, at 0 K, with the film strained to the substrate. Indices are on the axes of each space group's standard setting. Each crystal was relaxed beforehand in r²SCAN+rVV10 in VASP. The learned potential PET-MAD ranked its faces and endings, and with D3 chose the arrangement, and but for magnetic metals and some other magnets set the film's thinning and inner displacements and each slab's far face, which DFT holds as they are. r²SCAN+rVV10 in our DFT code (PAW, 480 eV, dipole correction) relaxed up to 6 Å on each side of the interface, and the same atoms of each slab alone, for up to three pairs of endings. The values are those of the pair with the highest work of separation less the cost of its two cuts, which is the potential's less what the bare slabs gain in DFT. Band edges are those of the unstrained bulk crystals in HSE06, plus any spin–orbit shift from r²SCAN in VASP, lined up by the atoms' potentials in each slab's middle, and followed to the interface along any field there.", "check_against_measurements": {"summary": "The valence offsets were compared with published measurements on 103 pairs, whatever face was measured, and the conduction offsets on 40, many of them derived from measured gaps. They were 0.91 and 0.93 eV off (root mean square). Half of the valence offsets were within 0.38 eV, but 19 missed by over 1 eV, and the worst by 3.9 eV. Sorted afterwards, those with a face that is said to be made neutral by a partly filled plane, or with a warning of a field, did no better than predicting no change, and those with a gap of over 6 eV were about 1.2 eV off. The work and the dipole are unchecked. About a fifth of the library was added after this comparison: most of its magnets, ordered alloys and semimetals, every crystal of over 24 atoms, and those with Pr, Nd or a noble gas.", "properties": {"valence offset": {"bar": "missed, with a mean error in a change of 0.92 eV, against a bar of 0.35 and 1.76 for predicting no change", "least_change_taken_as_resolved": "0.95 eV"}, "conduction offset": {"bar": "missed, with a mean error in a change of 0.70 eV, against a bar of 0.35 and 1.42 for predicting no change", "least_change_taken_as_resolved": "0.95 eV"}}}, "warnings": ["Nothing tests how far the two crystals would react in time, or whether this interface could be grown. Other faces, endings or oxygen contents can give very different values."], "caution": "Some of these results are doubtful; see the notes after them.", "substrate": {"formula": "CsBr", "space_group": "Pm-3m", "lattice_lengths_A": [4.271, 4.271, 4.271], "face": "(110)", "cells_in_the_ending": 1, "outer_planes_before_relaxing": "CsBr, CsBr at 3.0 Å", "on_the_relaxed_bare_face": "each element's outermost atom lies at a depth of 0.0 Å for Br and 0.0 Å for Cs", "hse06_gap_eV": 5.57, "r2scan_rvv10_gap_without_spin_orbit_coupling_eV": 5.26, "spin_orbit_coupling_included": true, "bare_ionisation_energy_eV": 6.08, "bare_electron_affinity_eV": 0.51}, "film": {"formula": "GeSe", "space_group": "Pnma", "lattice_lengths_A": [10.904, 3.785, 4.571], "face": "(001)", "cells_in_the_ending": 1, "outer_planes_before_relaxing": "Ge, Se₂ at 1.8 Å, Ge at 2.3 Å", "on_the_relaxed_bare_face": "each element's outermost atom lies at a depth of 0.0 Å for Ge and 1.3 Å for Se", "note": "The lattice lengths are the unstrained crystal's, and the bare levels the strained film's.", "hse06_gap_eV": 1.33, "r2scan_rvv10_gap_without_spin_orbit_coupling_eV": 1.04, "spin_orbit_coupling_included": true, "bare_ionisation_energy_eV": 4.89, "bare_electron_affinity_eV": 3.55}, "fit": "2 cells of GeSe(001) on 3 of CsBr(110), with [010] along [1-11], in 77.4 Å² and 116 atoms; the film is strained by −2.3% and −4.1% in the plane and +4.1% along its normal", "values": {"valence_offset_eV": 1.76, "conduction_offset_eV": -2.47, "work_of_separation_J_per_m2": 0.22, "shortest_distance_across_A": 3.22, "interface_dipole_eV": 0.57, "alignment": "straddling (type I), with the lower conduction edge in GeSe and the higher valence edge in GeSe"}, "standard_errors": {}, "definitions": {"valence_offset_eV": "The film's valence edge less the substrate's.", "conduction_offset_eV": "The film's conduction edge less the substrate's.", "work_of_separation_J_per_m2": "The energy to part the interface into two relaxed slabs, with the film still strained.", "shortest_distance_across_A": "The shortest distance between an atom of the substrate and one of the film.", "interface_dipole_eV": "How far joining raises the film's levels against the substrate's, from where a common vacuum level puts them."}, "search": ["the learned potential PET-MAD, with D3's dispersion, relaxed 32 placings, and has a work of separation of 0.23 J/m² for this one", "CsBr ends, before relaxing and in one cell of its face, in CsBr, CsBr at 3.0 Å", "GeSe ends, before relaxing and in one cell of its face, in Ge, Se₂ at 1.8 Å, Ge at 2.3 Å"], "other_endings": [], "bonding": "shortest distance across 3.22 Å (Ge–Br, the film's atom first); contacts within 1.17 times their covalent radii and 0.7 Å of both atoms' shortest: Ge–Cs 3.9 per nm² at 3.59–3.63 Å, Se–Cs 2.6 per nm² at 4.09–4.16 Å", "structure": {"cell_A": [[4.271, 6.04, 0.0], [-8.542, 6.04, 0.0], [0.0, 0.0, 56.0]], "symbols": "Cs Br Cs Br Cs Br Cs Br Cs Br Cs Br Cs Br Cs Br Cs Br Cs Br Cs Br Cs Br Cs Br Cs Br Cs Br Cs Br Cs Br Cs Br Ge Se Se Ge Ge Se Se Ge Ge Se Se Ge Ge Se Se Ge Ge Se Se Ge Ge Se Se Ge Ge Se Se Ge Ge Se Se Ge Ge Se Se Ge Ge Se Se Ge Ge Se Se Ge Ge Se Se Ge Ge Se Se Ge Ge Se Se Ge Ge Se Se Ge Ge Se Se Ge Ge Se Se Ge Ge Se Se Ge Ge Se Se Ge Ge Se Se Ge", "substrate_atoms": 36, "positions_from_the_learned_potential_A": [[-4.27, 9.06, 7.14], [-6.41, 6.04, 7.12], [-4.26, 6.05, 10.15], [-2.14, 9.06, 10.14], [-4.27, 9.06, 13.17], [-2.14, 6.04, 13.17], [-4.27, 6.04, 16.19], [-2.14, 9.06, 16.19], [-4.27, 8.99, 19.3], [-2.16, 6.05, 19.16], [-4.24, 6.01, 22.92], [-2.15, 9.08, 22.32], [0.0, 3.02, 7.14], [2.13, 6.04, 7.12], [-8.53, 6.05, 10.15], [2.13, 3.02, 10.14], [0.0, 3.02, 13.17], [-6.41, 6.04, 13.17], [0.0, 0.0, 16.19], [-6.41, 9.06, 16.19], [0.01, 3.0, 19.26], [-6.41, 6.03, 19.22], [-4.21, 12.0, 22.19], [-6.38, 8.95, 22.31], [0.0, 9.06, 7.14], [-2.14, 6.04, 7.12], [0.01, 6.05, 10.15], [-2.14, 3.02, 10.14], [0.0, 9.06, 13.17], [2.14, 6.04, 13.17], [0.0, 6.04, 16.19], [-2.14, 3.02, 16.19], [-4.3, 3.1, 19.26], [2.15, 6.03, 19.21], [-0.09, 6.19, 22.0], [-2.14, 3.11, 22.2], [-4.29, 6.77, 48.88], [-4.51, 4.66, 47.52], [-6.07, 8.03, 47.52], [-2.43, 3.19, 46.91], [-6.73, 6.23, 45.85], [-1.69, 4.93, 45.24], [-0.2, 1.61, 45.09], [-3.72, 6.36, 44.55], [0.6, 3.31, 43.39], [-4.5, 4.64, 42.84], [-5.94, 7.94, 42.66], [-2.49, 3.24, 42.17], [-6.76, 6.26, 40.95], [-1.67, 4.92, 40.46], [-0.23, 1.62, 40.28], [-3.68, 6.33, 39.79], [0.59, 3.3, 38.57], [-4.5, 4.64, 38.08], [-5.94, 7.94, 37.9], [-2.49, 3.24, 37.41], [-6.76, 6.26, 36.19], [-1.67, 4.92, 35.7], [-0.23, 1.62, 35.52], [-3.68, 6.33, 35.03], [0.59, 3.3, 33.81], [-4.5, 4.64, 33.32], [-5.94, 7.94, 33.14], [-2.49, 3.24, 32.65], [-6.76, 6.26, 31.43], [-1.67, 4.92, 30.94], [-0.22, 1.63, 30.74], [-3.68, 6.33, 30.23], [0.56, 3.33, 29.01], [-4.47, 4.63, 28.52], [-5.94, 7.94, 28.33], [-2.46, 3.24, 27.73], [-6.65, 6.2, 26.7], [-1.84, 5.05, 26.08], [-0.22, 1.64, 25.93], [0.05, 3.78, 24.69], [-2.15, 9.79, 48.88], [-2.38, 7.68, 47.52], [-3.94, 11.05, 47.52], [-0.3, 6.21, 46.91], [-4.6, 9.25, 45.85], [0.45, 7.95, 45.24], [1.93, 4.63, 45.09], [-1.58, 9.38, 44.55], [2.73, 6.33, 43.39], [-2.37, 7.66, 42.84], [-3.81, 10.96, 42.66], [-0.36, 6.26, 42.17], [-4.63, 9.28, 40.95], [0.46, 7.94, 40.46], [1.91, 4.64, 40.28], [-1.55, 9.35, 39.79], [2.72, 6.32, 38.57], [-2.37, 7.66, 38.08], [-3.81, 10.96, 37.9], [-0.36, 6.26, 37.41], [-4.63, 9.28, 36.19], [0.46, 7.94, 35.7], [1.91, 4.64, 35.52], [-1.55, 9.35, 35.03], [2.72, 6.32, 33.81], [-2.37, 7.66, 33.32], [-3.81, 10.96, 33.14], [-0.36, 6.26, 32.65], [-4.63, 9.28, 31.43], [0.46, 7.94, 30.94], [1.92, 4.65, 30.69], [-1.54, 9.36, 30.23], [2.71, 6.38, 29.02], [-2.38, 7.69, 28.53], [-3.79, 10.97, 28.32], [-0.4, 6.27, 27.78], [-4.6, 9.27, 26.63], [0.29, 8.07, 26.1], [1.86, 4.66, 26.26], [2.03, 6.73, 24.84]], "relaxed_positions_A": [[-4.27, 9.06, 7.14], [-6.41, 6.04, 7.12], [-4.26, 6.05, 10.15], [-2.14, 9.06, 10.14], [-4.27, 9.06, 13.17], [-2.14, 6.04, 13.17], [-4.27, 6.04, 16.19], [-2.14, 9.06, 16.19], [-4.27, 9.0, 19.28], [-2.17, 6.04, 19.18], [-4.23, 6.01, 22.8], [-2.13, 9.08, 22.28], [0.0, 3.02, 7.14], [2.13, 6.04, 7.12], [-8.53, 6.05, 10.15], [2.13, 3.02, 10.14], [0.0, 3.02, 13.17], [-6.41, 6.04, 13.17], [0.0, 0.0, 16.19], [-6.41, 9.06, 16.19], [0.02, 3.01, 19.24], [-6.4, 6.04, 19.24], [-4.19, 12.0, 22.18], [-6.38, 8.98, 22.35], [0.0, 9.06, 7.14], [-2.14, 6.04, 7.12], [0.01, 6.05, 10.15], [-2.14, 3.02, 10.14], [0.0, 9.06, 13.17], [2.14, 6.04, 13.17], [0.0, 6.04, 16.19], [-2.14, 3.02, 16.19], [-4.29, 3.11, 19.23], [2.15, 6.04, 19.22], [-0.09, 6.2, 21.97], [-2.1, 3.06, 22.27], [-4.29, 6.77, 48.77], [-4.51, 4.66, 47.4], [-6.07, 8.03, 47.4], [-2.43, 3.19, 46.8], [-6.73, 6.23, 45.74], [-1.69, 4.93, 45.13], [-0.2, 1.61, 44.98], [-3.72, 6.36, 44.43], [0.6, 3.31, 43.28], [-4.5, 4.64, 42.73], [-5.94, 7.94, 42.55], [-2.49, 3.24, 42.06], [-6.76, 6.26, 40.84], [-1.67, 4.92, 40.34], [-0.23, 1.62, 40.17], [-3.68, 6.33, 39.68], [0.59, 3.3, 38.45], [-4.5, 4.64, 37.97], [-5.94, 7.94, 37.79], [-2.49, 3.24, 37.3], [-6.76, 6.26, 36.08], [-1.67, 4.92, 35.58], [-0.23, 1.62, 35.41], [-3.68, 6.33, 34.92], [0.59, 3.3, 33.69], [-4.5, 4.64, 33.21], [-5.94, 7.94, 33.03], [-2.49, 3.24, 32.54], [-6.76, 6.26, 31.32], [-1.67, 4.92, 30.82], [-0.24, 1.64, 30.69], [-3.69, 6.35, 30.15], [0.53, 3.34, 28.96], [-4.49, 4.64, 28.43], [-5.93, 7.92, 28.36], [-2.47, 3.24, 27.67], [-6.61, 6.15, 26.72], [-1.87, 5.06, 26.01], [-0.22, 1.63, 25.95], [0.07, 3.77, 24.66], [-2.15, 9.79, 48.77], [-2.38, 7.68, 47.4], [-3.94, 11.05, 47.4], [-0.3, 6.21, 46.8], [-4.6, 9.25, 45.74], [0.45, 7.95, 45.13], [1.93, 4.63, 44.98], [-1.58, 9.38, 44.43], [2.73, 6.33, 43.28], [-2.37, 7.66, 42.73], [-3.81, 10.96, 42.55], [-0.36, 6.26, 42.06], [-4.63, 9.28, 40.84], [0.46, 7.94, 40.34], [1.91, 4.64, 40.17], [-1.55, 9.35, 39.68], [2.72, 6.32, 38.45], [-2.37, 7.66, 37.97], [-3.81, 10.96, 37.79], [-0.36, 6.26, 37.3], [-4.63, 9.28, 36.08], [0.46, 7.94, 35.58], [1.91, 4.64, 35.41], [-1.55, 9.35, 34.92], [2.72, 6.32, 33.69], [-2.37, 7.66, 33.21], [-3.81, 10.96, 33.03], [-0.36, 6.26, 32.54], [-4.63, 9.28, 31.32], [0.46, 7.94, 30.82], [1.9, 4.66, 30.64], [-1.56, 9.36, 30.16], [2.69, 6.39, 28.96], [-2.38, 7.69, 28.43], [-3.78, 10.96, 28.35], [-0.4, 6.25, 27.71], [-4.6, 9.26, 26.65], [0.28, 8.06, 26.03], [1.84, 4.66, 26.31], [2.05, 6.69, 24.83]], "largest_force_eV_per_A": 0.029}, "notes_on_the_results": {"warnings": ["The calculated cell of GeSe differs in shape from its measured one by over 5%, so the fit and the strains may not be the real crystal's."]}, "run_times": ["structure search with the learned potential PET-MAD and D3 (116 atoms): 184 s on 16 vCPUs (AMD EPYC).", "r²SCAN+rVV10 potentials and edges of a bulk crystal in our DFT code, 2 runs (2 to 8 atoms): 4 to 7 s each on 16 vCPUs (AMD EPYC, Intel Xeon).", "HSE06 band edges of a bulk crystal in our DFT code, 2 runs (2 to 8 atoms): 6 to 10 s each on 16 vCPUs (AMD EPYC).", "r²SCAN+rVV10 relaxation of a slab in our DFT code, 3 runs (36 to 116 atoms): 39 to 327 s each on 16 vCPUs (Intel Xeon).", "r²SCAN+rVV10 single point of a slab in our DFT code, 3 runs (36 to 116 atoms): 12 to 178 s each on 16 vCPUs (AMD EPYC, Intel Xeon)."]}